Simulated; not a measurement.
{"formula": "C12H18Cl3NO2Si2Ti", "space_group": "P-1", "property": "band gap", "method": {"name": "HSE06, without phonons or spin–orbit coupling, but for the values that name the coupling", "program": "dft", "known_error": ""}, "notes": ["Coordinates of k are in the reciprocal axes of the conventional cell."], "values": {"band_gap_eV": 3.0, "gap_type": "direct", "valence_top_at": "Γ", "conduction_bottom_at": "Γ", "least_direct_gap_eV": 3.0, "band_gap_with_spin_orbit_eV": 3.0}, "structure": {"cell": {"a": 6.595, "b": 9.376, "c": 14.85, "alpha": 98.07, "beta": 90.27, "gamma": 97.13}, "sites": [["N", "2i", 0.1766, 0.2176, 0.2725], ["H", "2i", 0.0247, 0.3625, 0.4902], ["H", "2i", 0.0429, 0.3948, 0.9364], ["H", "2i", 0.1749, 0.7833, 0.5216], ["H", "2i", 0.1076, 0.0202, 0.94], ["H", "2i", 0.1549, 0.0728, 0.8319], ["H", "2i", 0.1674, 0.8111, 0.3584], ["H", "2i", 0.1722, 0.3824, 0.6864], ["H", "2i", 0.1466, 0.6655, 0.6046], ["H", "2i", 0.21, 0.9007, 0.8545], ["H", "2i", 0.2724, 0.8716, 0.1961], ["H", "2i", 0.2983, 0.0783, 0.4996], ["H", "2i", 0.3807, 0.9254, 0.0958], ["H", "2i", 0.437, 0.0669, 0.3974], ["H", "2i", 0.4289, 0.2369, 0.4647], ["H", "2i", 0.4777, 0.2137, 0.7021], ["H", "2i", 0.4533, 0.3847, 0.9151], ["H", "2i", 0.4842, 0.0091, 0.203], ["H", "2i", 0.4377, 0.7625, 0.9511], ["Ti", "2i", 0.3353, 0.3885, 0.2573], ["Si", "2i", 0.1048, 0.157, 0.3776], ["Si", "2i", 0.1606, 0.1013, 0.1676], ["C", "2i", 0.0154, 0.8363, 0.3458], ["C", "2i", 0.0413, 0.0273, 0.6496], ["C", "2i", 0.0628, 0.7199, 0.5589], ["C", "2i", 0.1032, 0.9808, 0.8671], ["C", "2i", 0.1616, 0.2656, 0.6774], ["C", "2i", 0.1519, 0.3482, 0.9741], ["C", "2i", 0.2392, 0.2286, 0.0834], ["C", "2i", 0.317, 0.1855, 0.6857], ["C", "2i", 0.3423, 0.9648, 0.1657], ["C", "2i", 0.3394, 0.1325, 0.4405], ["C", "2i", 0.3558, 0.3407, 0.9652], ["C", "2i", 0.4116, 0.2637, 0.0349], ["O", "2i", 0.0775, 0.2807, 0.0435], ["O", "2i", 0.2488, 0.0415, 0.6691], ["Cl", "2i", 0.2083, 0.5547, 0.1857], ["Cl", "2i", 0.3417, 0.6506, 0.7691], ["Cl", "2i", 0.3631, 0.5117, 0.3962]], "relaxed_in": "r²SCAN+rVV10", "starting_structure": "a measured one from the Crystallography Open Database"}, "ground_state": {"method": "r²SCAN+rVV10", "program": "dft", "energy_above_hull_meV_per_atom": 261, "band_gap_eV": 2.1, "magnetic_order": "none"}, "notes_on_the_results": {"notes": ["The conduction bands are as low at the zone-boundary point k = (0, 0.5, −0.5), to within 0.01 eV.", "Spin–orbit coupling doesn't change the gap in r²SCAN on this structure, and so is taken not to change HSE06's."]}, "run_times": {"this_property": ["HSE06 single point with band energies (78 atoms, 8 k-points, bands at 5 k-points): 83 s on 32 vCPUs (Intel Xeon).", "r²SCAN single point, 2 runs (78 atoms): 17 s (48 k-points) and 21 s (12 k-points) on 16 vCPUs.", "r²SCAN single point with band energies, 2 runs (78 atoms, 12 k-points): 24 s (bands at 62 k-points) and 35 s (bands at 44 k-points) on 16 vCPUs.", "r²SCAN+SOC single point with band energies (78 atoms, 12 k-points, with a search for the band edges over many further k-points): 27 s on 16 vCPUs (AMD EPYC).", "Together these used 77 vCPU-minutes.", "Of these, the runs added for a study of the band edges with spin–orbit coupling (methods run: r²SCAN, r²SCAN+SOC) used 33 vCPU-minutes.", "A calculation may also rest on runs that weren't added for it."]}}